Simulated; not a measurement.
{"formula": "CsAl(SO4)2", "space_group": "P-3m1", "property": "dielectric response", "method": {"name": "r²SCAN perturbation theory, at 0 K", "program": "dft", "known_error": "In our tests against measurements, in r²SCAN, electronic permittivities of main-group and closed-shell compounds were typically 4% too high (65 crystals)."}, "notes": ["The indices and the reflectance, at normal incidence, hold well below the gap and above the vibrations, and the polarisability is by Clausius and Mossotti's relation. A single permittivity is a mean over directions, and the single index and the reflectance follow from the mean electronic permittivity. The principal indices are listed lowest first, and the birefringence is their spread.", "Tensors have x along a and y in the plane of a and b, and a Born tensor is that of the atom at its site's listed position, with a row for each direction of the field. An element's sites are numbered in the structure's order.", "The listed frequencies are harmonic, at Γ and transverse, with each degenerate set given once, and a negative one is imaginary. Stability away from Γ wasn't calculated.", "The remaining notes are on the crystal's structure and ground state.", "The gap in r²SCAN is typically 20 to 30% too narrow, by our tests."], "caution": "Some of these results are doubtful; see the notes after them.", "values": {"static_permittivity": null, "electronic_permittivity": 2.29, "ionic_permittivity": null, "refractive_index": 1.51, "principal_refractive_indices": [1.512, 1.512, 1.513], "birefringence": 0.001, "reflectance_below_the_gap": 0.042, "electronic_polarisability_Å3_per_formula_unit": 13.3, "static_permittivity_tensor": null, "electronic_permittivity_tensor": [[2.29, 0, 0], [0, 2.29, 0], [0, 0, 2.29]], "born_charges_e": [{"site": "Cs", "mean": 1.33, "tensor": [[1.31, 0, 0], [0, 1.31, 0], [0, 0, 1.38]]}, {"site": "Al", "mean": 3.68, "tensor": [[3.87, 0, 0], [0, 3.87, 0], [0, 0, 3.31]]}, {"site": "S", "mean": 3.7, "tensor": [[3.75, 0, 0], [0, 3.75, 0], [0, 0, 3.59]]}, {"site": "O1", "mean": -1.33, "tensor": [[-0.99, 0, 0], [0, -0.99, 0], [0, 0, -2.01]]}, {"site": "O2", "mean": -1.63, "tensor": [[-2.21, 0.75, 0.63], [0.75, -1.35, -0.37], [0.6, -0.35, -1.31]]}], "infrared_active_frequencies_cm-1": [71, 73, 184, 352, 419, 477, 573, 664, 1115, 1152, 1216], "permittivity_that_each_adds": null, "other_optical_frequencies_cm-1": [-135, -93, 124, 187, 257, 458, 594, 629, 1102, 1119, 1305], "highest_polar_longitudinal_frequency_cm-1": 1305}, "structure": {"cell": {"a": 5.01, "c": 8.535}, "sites": [["Cs", "1a", 0, 0, 0], ["Al", "1b", 0, 0, 0.5], ["S", "2d", "1/3", "2/3", 0.3111], ["O", "2d", "1/3", "2/3", 0.1412], ["O", "6i", 0.1731, 0.8269, 0.3687]], "relaxed_in": "r²SCAN", "starting_structure": "a calculated one from the Materials Cloud three-dimensional crystals database, as copied in the data set Massive Atomic Diversity"}, "ground_state": {"method": "r²SCAN", "program": "dft", "energy_above_hull_meV_per_atom": 31, "magnetic_order": "none"}, "notes_on_the_results": {"notes": ["The static permittivity is too unsure to count as a result. A vibration at Γ is imaginary, at 135i cm⁻¹, so in r²SCAN the crystal would distort, unless zero-point motion or heat holds it. The ions' response holds only at a minimum. Moving the atoms along the vibration at 135i cm⁻¹ would lower the space group to P-3. As calculated, the static permittivity would be 5.93 in the plane of a and b and 5.43 along c, with a mean of 5.77.", "The lowest optical vibration's kinetic energy is 100% O, and the highest one's 57% O and 43% S.", "By site, the lowest vibration's kinetic energy is 100% O2.", "The structure's symmetry forbids piezoelectricity.", "The remaining notes are on the crystal's structure and ground state.", "The crystal lies 31 meV per atom above another structure of this formula, one from OQMD in space group P-3."]}, "run_times": {"this_property": ["r²SCAN DFPT Γ-point phonons, permittivity and Born charges with their ground state (12 atoms, 75 k-points, further k-points of its own for the field's response): 42 s on 16 vCPUs (Intel Xeon)."]}}